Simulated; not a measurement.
{"formula": "Ca(NH3)2(BH4)2", "space_group": "Pbcn", "property": "dielectric response", "method": {"name": "r²SCAN perturbation theory for the field, and r²SCAN+rVV10 finite displacements for the vibrations, at 0 K", "program": "dft"}, "notes": ["Harmonic stretches of bonds to H lie several per cent above the real ones.", "Any group that turns in the real crystal, and would add to the static permittivity, is held here in one orientation.", "The indices and the reflectance, at normal incidence, hold well below the gap and above the vibrations, and the polarisability is by Clausius and Mossotti's relation. A single permittivity is a mean over directions, and the single index and the reflectance follow from the mean electronic permittivity. The principal indices are listed lowest first, and the birefringence is their spread.", "Tensors have x along a and y in the plane of a and b, and a Born tensor is that of the atom at its site's listed position, with a row for each direction of the field. An element's sites are numbered in the structure's order.", "The listed frequencies are harmonic, at Γ and transverse, with each degenerate set given once. Stability away from Γ wasn't calculated.", "The remaining notes are on the crystal's structure and ground state.", "The gap in r²SCAN+rVV10 is typically 20 to 30% too narrow, by our tests."], "caution": "Some of these results are doubtful; see the notes after them.", "structure": {"cell": {"a": 6.371, "b": 8.074, "c": 12.039}, "sites": [["Ca", "4c", 0, 0.2483, 0.25], ["B", "8d", 0.2309, 0.4714, 0.6583], ["N", "8d", 0.2571, 0.2553, 0.9133], ["H", "8d", 0.0953, 0.4534, 0.1083], ["H", "8d", 0.1136, 0.2933, 0.886], ["H", "8d", 0.1022, 0.0193, 0.1085], ["H", "8d", 0.177, 0.3263, 0.6658], ["H", "8d", 0.2335, 0.1434, 0.9498], ["H", "8d", 0.2054, 0.1674, 0.4771], ["H", "8d", 0.2425, 0.0254, 0.7523]], "relaxed_in": "r²SCAN+rVV10", "starting_structure": "a calculated one from the Materials Project"}, "values": {"static_permittivity": 4.82, "electronic_permittivity": 2.54, "ionic_permittivity": 2.28, "refractive_index": 1.59, "principal_refractive_indices": [1.584, 1.597, 1.603], "birefringence": 0.019, "reflectance_below_the_gap": 0.053, "electronic_polarisability_Å3_per_formula_unit": 12.6, "static_permittivity_tensor": [[4.57, 0, 0], [0, 5.45, 0], [0, 0, 4.44]], "electronic_permittivity_tensor": [[2.55, 0, 0], [0, 2.57, 0], [0, 0, 2.51]], "born_charges_e": [{"site": "Ca", "mean": 2.23, "tensor": [[2.31, 0, -0.25], [0, 2.41, 0], [-0.22, 0, 1.98]]}, {"site": "B", "mean": 0.12, "tensor": [[0.09, 0.07, -0.1], [0.07, 0.15, 0.04], [-0.1, 0.04, 0.1]]}, {"site": "N", "mean": -0.82, "tensor": [[-0.85, 0.05, 0.11], [0.07, -0.66, 0], [0.14, -0.01, -0.95]]}, {"site": "H1", "mean": -0.28, "tensor": [[-0.32, -0.17, -0.1], [-0.18, -0.31, -0.06], [-0.09, -0.03, -0.21]]}, {"site": "H2", "mean": 0.3, "tensor": [[0.33, -0.06, 0.1], [-0.08, 0.24, -0.08], [0, -0.04, 0.32]]}, {"site": "H3", "mean": -0.32, "tensor": [[-0.47, 0.01, -0.16], [0.02, -0.21, -0.02], [-0.16, -0.04, -0.28]]}, {"site": "H4", "mean": -0.34, "tensor": [[-0.26, -0.04, -0.02], [-0.07, -0.58, 0.05], [-0.02, 0.05, -0.18]]}, {"site": "H5", "mean": 0.27, "tensor": [[0.25, -0.03, -0.01], [-0.1, 0.21, 0.06], [-0.01, 0.02, 0.35]]}, {"site": "H6", "mean": 0.29, "tensor": [[0.28, 0, 0.07], [0.05, 0.27, 0], [0, -0.02, 0.31]]}, {"site": "H7", "mean": -0.32, "tensor": [[-0.21, -0.07, 0.02], [-0.07, -0.31, -0.13], [0.01, -0.11, -0.45]]}], "infrared_active_frequencies_cm-1": [92, 110, 119, 125, 125, 137, 141, 152, 155, 156, 161, 172, 174, 188, 215, 215, 219, 255, 259, 267, 275, 277, 292, 300, 310, 325, 348, 368, 381, 404, 405, 453, 469, 473, 479, 480, 488, 499, 1071, 1073, 1073, 1114, 1116, 1120, 1184, 1184, 1185, 1205, 1235, 1251, 1259, 1262, 1263, 1299, 1302, 1303, 1634, 1639, 1640, 1649, 1671, 1674, 2358, 2359, 2362, 2385, 2392, 2399, 2402, 2403, 2405, 2457, 2457, 2459, 3420, 3420, 3420, 3514, 3517, 3519, 3539, 3539, 3542], "permittivity_that_each_adds": [0.0, 0.0, 0.01, 0.0, 0.14, 0.06, 0.05, 0.04, 0.05, 0.02, 0.11, 0.0, 0.08, 0.24, 0.09, 0.37, 0.07, 0.02, 0.04, 0.02, 0.03, 0.01, 0.14, 0.26, 0.04, 0.02, 0.0, 0.0, 0.02, 0.08, 0.01, 0.01, 0.01, 0.0, 0.03, 0.0, 0.03, 0.04, 0.0, 0.0, 0.0, 0.0, 0.01, 0.0, 0.0, 0.0, 0.01, 0.02, 0.02, 0.0, 0.0, 0.0, 0.0, 0.0, 0.0, 0.0, 0.0, 0.0, 0.0, 0.0, 0.0, 0.0, 0.0, 0.0, 0.0, 0.0, 0.01, 0.01, 0.0, 0.01, 0.0, 0.0, 0.0, 0.0, 0.0, 0.0, 0.0, 0.0, 0.0, 0.0, 0.0, 0.0, 0.0], "other_optical_frequencies_cm-1": [47, 62, 87, 105, 105, 108, 109, 114, 119, 125, 125, 129, 132, 134, 137, 138, 142, 147, 157, 161, 162, 178, 182, 185, 187, 202, 204, 209, 220, 228, 228, 229, 255, 256, 258, 260, 262, 268, 268, 278, 286, 290, 300, 319, 331, 332, 332, 350, 364, 369, 373, 378, 427, 433, 434, 442, 473, 477, 477, 480, 480, 481, 486, 487, 492, 506, 507, 1072, 1074, 1074, 1074, 1075, 1114, 1120, 1120, 1120, 1120, 1184, 1186, 1186, 1187, 1189, 1203, 1209, 1212, 1233, 1238, 1260, 1260, 1263, 1265, 1266, 1299, 1301, 1302, 1302, 1303, 1629, 1630, 1639, 1645, 1646, 1651, 1652, 1653, 1670, 1672, 2358, 2358, 2363, 2364, 2364, 2387, 2393, 2397, 2401, 2402, 2403, 2407, 2412, 2415, 2416, 2460, 2461, 2462, 2463, 2464, 3419, 3420, 3420, 3420, 3421, 3512, 3512, 3513, 3514, 3515, 3540, 3540, 3542, 3542, 3542], "highest_polar_longitudinal_frequency_cm-1": 3542}, "ground_state": {"method": "r²SCAN+rVV10", "program": "dft", "energy_above_hull_meV_per_atom": 0, "magnetic_order": "none"}, "notes_on_the_results": {"notes": ["Light that passes straight through the layers has indices of 1.597 and 1.603, which differ by 0.006.", "For a field straight across the layers the static permittivity is 4.44. Of the 2.28 that the ions add to the mean permittivity, 0.37 comes from the vibration at 215 cm⁻¹ (kinetic energy 49% B, 26% H, 15% Ca and 10% N), 0.26 from that at 300 cm⁻¹ (57% B and 30% H) and 0.24 from that at 188 cm⁻¹ (59% B, 26% H and 12% N). The lowest vibration that adds 0.1 or more is at 125 cm⁻¹ (40% Ca, 36% N and 23% H), and adds 0.14. The polar vibrations' mean frequency, weighted by what each adds and taken over inverse squares, is 208 cm⁻¹.", "The lowest optical vibration's kinetic energy is 45% Ca, 24% N, 19% B and 12% H, and the highest one's 92% H.", "The lowest vibration at Γ, at 47 cm⁻¹, is too near zero to tell whether the crystal would distort.", "The structure's symmetry forbids piezoelectricity."], "on_the_method": {"known_error": "In our tests against measurements, in r²SCAN, electronic permittivities of main-group and closed-shell compounds were typically 4% too high (65 crystals), and static ones under 20 were 4% off (85, mostly measured at room temperature), but no tested crystal was molecular or hydrogen-bonded."}}, "run_times": {"this_property": ["r²SCAN+rVV10 finite-difference Γ-point phonons with their ground state (76 atoms, 18 k-points): 8.1 min on 16 vCPUs (Intel Xeon).", "r²SCAN DFPT permittivity and Born charges with their ground state (76 atoms, 18 k-points, further k-points of its own for the field's response): 19 s on 16 vCPUs (AMD EPYC).", "Together these used 2.2 vCPU-hours."]}}